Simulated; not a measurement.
{"formula": "KBa2CoO4", "space_group": "I4/mmm", "property": "band gap", "method": {"name": "HSE06, without phonons or spin–orbit coupling", "program": "dft", "known_error": "In our tests on 44 magnetic insulators of 3d metals, HSE06 missed the measured gap, mostly an edge of absorption, by 0.7 eV on average, and was usually too wide."}, "notes": ["Whether the gap is direct is judged in the zone of the magnetic cell, which is twice as large as the crystal's primitive cell and folds its bands.", "Excitations within a partly filled d shell can absorb light far below this gap.", "The remaining notes are on the crystal's structure and ground state.", "r²SCAN+U can choose the wrong magnetic order, or give one to a crystal that really has none."], "caution": "The crystal's structure or ground state is in some doubt; see the notes after the results.", "values": {"band_gap_eV": 3.47, "gap_type": "indirect", "least_direct_gap_eV": 3.57, "sizes_of_the_largest_moments_within_atomic_spheres_μB": {"Co": 1.72}}, "structure": {"cell": {"a": 6.191, "c": 7.089}, "sites": [["K", "2a", 0, 0, 0], ["Ba", "4d", 0, 0.5, 0.25], ["Co", "2b", 0, 0, 0.5], ["O", "8h", 0.2891, 0.2891, 0]], "relaxed_in": "r²SCAN+U (U = 2.3 eV on Co)", "starting_structure": "a calculated one from the Alexandria database"}, "ground_state": {"method": "r²SCAN+U", "program": "dft", "energy_above_hull_meV_per_atom": 29, "band_gap_eV": 2.11, "magnetic_order": "antiferromagnetic", "kind_of_order_is_decided_in_this_method": false}, "notes_on_the_results": {"notes": ["The remaining notes are on the crystal's structure and ground state.", "The crystal's relaxation moved far from the starting structure.", "The crystal's relaxation began in space group I-42m with 8 atoms in the primitive cell, and ended within 0.03 Å of the higher symmetry of space group I4/mmm.", "The magnetic order is undecided, since the lowest states are too close to rank with confidence.", "The gap depends on the order: in r²SCAN+U and on the same k-points, another state, with a net moment of 2.0 μB per formula unit, has a gap that is 0.30 eV narrower."]}, "run_times": {"this_property": ["HSE06 single point with band energies (16 atoms, 30 k-points, bands at 4 k-points, spin-polarised): 68 s on 16 vCPUs (Intel Xeon)."]}}